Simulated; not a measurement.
{"formula": "KLiNbBr6", "space_group": "C2/c", "property": "band gap", "method": {"name": "HSE06, without phonons or spin–orbit coupling", "program": "dft", "known_error": "In our one test on a magnet of a 4d or 5d metal HSE06's gap was about 2 eV wider than the measured one, and in 44 magnetic insulators of 3d metals it missed by 0.7 eV on average."}, "notes": ["The least direct gap is taken within one spin.", "HSE06's band edges were sought on its k-mesh, at points where the ground state's bands lie at or near their edges, and where its own levels pointed to a narrower gap. So a place that symmetry doesn't fix is usually taken from those bands, and is only rough.", "An atomic sphere holds only a third to three quarters of a 4d or 5d ion's spin.", "Coordinates of k are in the reciprocal axes of the conventional cell.", "The remaining notes are on the crystal's structure and ground state.", "r²SCAN+rVV10 can choose the wrong magnetic order, or give one to a crystal that really has none."], "caution": "The crystal's structure or ground state is in some doubt; see the notes after the results.", "structure": {"cell": {"a": 6.913, "b": 11.857, "c": 13.739, "beta": 90.38}, "sites": [["K", "4a", 0, 0, 0], ["Li", "4e", 0, 0.3247, 0.25], ["Nb", "4e", 0, 0.6642, 0.25], ["Br", "8f", 0.1294, 0.4975, 0.8578], ["Br", "8f", 0.1755, 0.191, 0.8586], ["Br", "8f", 0.1984, 0.1819, 0.3607]], "relaxed_in": "r²SCAN+rVV10", "starting_structure": "a calculated one from the Alexandria database"}, "values": {"band_gap_eV": 1.46, "gap_type": "indirect, but nearly direct", "valence_top_at": "near k = (0.47, 0.02, 0.24)", "conduction_bottom_at": "zone-boundary point k = (0.5, 0.5, 0)", "least_direct_gap_eV": 1.48, "least_direct_gap_at": "zone-boundary point k = (0.5, 0.5, −0.5)", "sizes_of_the_largest_moments_within_atomic_spheres_μB": {"Nb": 0.71}}, "ground_state": {"method": "r²SCAN+rVV10", "program": "dft", "energy_above_hull_meV_per_atom": 47, "band_gap_eV": 0.39, "magnetic_order": "ferromagnetic", "kind_of_order_is_decided_in_this_method": false}, "notes_on_the_results": {"notes": ["At their nearest, the two edges' k-points lie 0.28 Å⁻¹ apart.", "Both edges belong to the majority spin.", "The remaining notes are on the crystal's structure and ground state.", "The crystal's relaxation began in space group P-31c with 18 atoms in the primitive cell, and didn't keep that symmetry.", "The magnetic order is undecided, since the lowest states are too close to rank with confidence."]}, "run_times": {"this_property": ["HSE06 single point with band energies (18 atoms, 18 k-points, bands at 5 k-points, spin-polarised): 67 s on 32 vCPUs (Intel Xeon)."]}}